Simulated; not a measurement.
{"formula": "MnPd6Au5", "space_group": "Cmmm", "property": "magnetic ground state among collinear orders", "method": {"name": "r²SCAN", "program": "dft", "known_error": "On metals of V to Ni other than oxides and halides in our tests, it told rightly whether a magnet has a net moment or is an antiferromagnet in 82 of 96, made strong magnets' net moments 14% too large on average, and gave moments to 13 of 22 that have no magnetic order. Its competing phases and elements may have used any of our builds. Put on one zero, their energies agreed within 0.13 meV per atom in nine of ten, but about one magnetic run in fifty ended in another state."}, "notes": ["The moments are spins alone, and a site's is that within a sphere whose radius is about 0.4 of its atom's shortest bond.", "A label such as Pd1 counts that element's sites, in the structure's order.", "The values with spin–orbit coupling rest on a further run, with no atom moved and the spins started along c. All the others leave it out.", "Plain r²SCAN's moments in the antiferromagnetic metals that we tested were about right where the measured ones are large, but 1 to 2 μB too high where those are about 2 μB or less. Plain r²SCAN also gives moments, small or large, to many metals that have no magnetic order."], "caution": "Some of these results are doubtful; see the notes after them.", "values": {"magnetic_order": "antiferromagnetic", "kind_of_order_is_decided_in_this_method": false, "net_moment_μB_per_formula_unit": 0.0, "site_moments_μB": {"Mn": [4.25, -4.25], "Pd1": [0.09, -0.09], "Pd2": [0.09, -0.09]}, "with_spin_orbit": {"sizes_of_spin_moments_μB": {"Mn": 4.25}}, "without_it_on_the_same_k_points": {"sizes_of_spin_moments_μB": {"Mn": 4.26}}, "list_of_orders": [{"order": "the ground state's order (spins opposed in none of the Mn–Mn pairs at 4.03 Å, none at 6.35 Å and all at 7.88 Å)", "energy_meV_per_magnetic_atom": -1.8}, {"order": "parallel spins", "energy_meV_per_magnetic_atom": 0}, {"order": "spins opposed in none of the Mn–Mn pairs at 4.03 Å, half at 6.35 Å and all at 7.88 Å", "energy_meV_per_magnetic_atom": 5.3}, {"order": "spins opposed in none of the Mn–Mn pairs at 4.03 Å, all at 6.35 Å and all at 7.88 Å", "energy_meV_per_magnetic_atom": 18.5}, {"order": "spins opposed in all of the Mn–Mn pairs at 4.03 Å, half at 6.35 Å and none at 7.88 Å", "energy_meV_per_magnetic_atom": 20}]}, "structure": {"cell": {"a": 4.051, "b": 12.109, "c": 7.802}, "sites": [["Mn", "2a", 0, 0, 0], ["Pd", "4l", 0, 0.5, 0.2432], ["Pd", "8n", 0, 0.1651, 0.2459], ["Au", "2d", 0, 0, 0.5], ["Au", "4i", 0, 0.3354, 0], ["Au", "4j", 0, 0.334, 0.5]], "relaxed_in": "r²SCAN", "starting_structure": "a calculated one from the Open Quantum Materials Database"}, "ground_state": {"method": "r²SCAN", "program": "dft", "energy_above_hull_meV_per_atom": 6}, "notes_on_the_results": {"notes": ["By their coarse meshes of k-points, the list's energies can be several meV off.", "The magnetic order is undecided, since the lowest states are too close to rank with confidence. One of them has a net moment of 4.9 μB per formula unit, and the values are for another. Spins are parallel out to 6.38 Å, and opposed in all of the Mn–Mn pairs at 7.80 Å and in none at 8.10 Å. The spins form alternating (001) layers, 7.8 Å apart.", "This is the lowest state found from seven collinear starts. The list's distances and energies, per Mn, are from rougher runs with fewer k-points, on the structure relaxed from parallel spins. With the two compared states relaxed and with the full k-points, this state lies 0.6 meV per Mn below parallel spins. The list leaves out further states, from +25 up."]}}